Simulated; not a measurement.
{"formula": "TiNi14Si", "space_group": "P4/mmm", "property": "orbital make-up of the electronic states", "method": {"name": "r²SCAN, with Löwdin's projections of the states", "program": "our DFT code", "known_error": "In our tests on 61 crystals, our DFT code and VASP agreed within 0.05 eV on a centre and 1 point on a share nine times in ten, but another choice of orbitals often changes a share by 10 to 60% of itself, and typically moves a centre by 0.1 eV, or by 0.3 for an early metal's d and 0.7 for a metal's p."}, "notes": ["Our DFT code projects the states on free atoms' orbitals, made orthogonal by Löwdin's method, and our own script averages over energy, so counts and shares are approximate.", "A shell's centre is the mean energy of the middle 80% of its filled states, over all its element's atoms, and its marks are the means around their 10% and 90% points. Its count includes its share of the bonds, so a formally empty shell has one too.", "Energies are from the Fermi level, and states are counted down to −12 eV, or −17 for Ti 3d and Si 3p. A shell may have gaps between its marks, so its centre is a mean and needn't be a level. Weight in a distant band can pull a mark far out, and the centre too.", "Densities of states are of both spins, and are converged to about 5%, except beside narrow peaks and in dips. Those at the Fermi level are averaged over about 0.1 eV, so beside a steep edge they take in its tail.", "The rest of the states lies in shells that aren't named, such as most elements' outer s, or in no orbital, as between the atoms. Most metals' empty p shells aren't projected on, so their neighbours' counts and shares take in part of that weight.", "The remaining notes are on the crystal's structure and ground state.", "r²SCAN can give a metal moments that are too large, or that the real one lacks, and can choose the wrong order."], "structure": {"cell": {"a": 4.953, "c": 6.997}, "sites": [["Ti", "1a", 0, 0, 0], ["Ni", "1b", 0, 0, 0.5], ["Ni", "1d", 0.5, 0.5, 0.5], ["Ni", "2e", 0, 0.5, 0.5], ["Ni", "2f", 0, 0.5, 0], ["Ni", "8r", 0.2533, 0.2533, 0.2523], ["Si", "1c", 0.5, 0.5, 0]], "relaxed_in": "r²SCAN", "starting_structure": "a calculated one from the Alexandria database"}, "values": {"filled_shells": {"Ti 3d": {"electrons_per_atom": 3.0, "centre_eV": -2.88, "lower_mark_eV": -5.1, "upper_mark_eV": -0.7}, "Ni 3d": {"electrons_per_atom": 8.8, "centre_eV": -2.29, "lower_mark_eV": -4.2, "upper_mark_eV": -0.7}, "Si 3p": {"electrons_per_atom": 3.2, "centre_eV": -5.12, "lower_mark_eV": -7.2, "upper_mark_eV": -2.0}}, "states_at_the_fermi_level_per_eV_per_atom": 1.23, "mean_states_per_eV_per_atom_in_ranges_from_the_fermi_level": {"−1.5 to 0 eV": 1.67, "−0.3 to 0 eV": 1.03, "0 to 0.3 eV": 1.03, "0 to 1.5 eV": 0.63}, "shares_at_the_fermi_level_percent": {"Ni 3d": 91, "Ti 3d": 2, "Si 3p": 2, "the rest": 6}, "states_at_the_fermi_level_per_eV_per_atom_of_its_element": {"Ti 3d": 0.41, "Ni 3d": 1.27, "Si 3p": 0.31}}, "ground_state": {"method": "r²SCAN", "program": "our DFT code", "energy_above_hull_meV_per_atom": 49, "magnetic_order": "ferromagnetic"}, "notes_on_the_results": {"notes": ["Within 1.5 eV of the Fermi level the density of states, per eV and atom and averaged over about 0.1 eV, is highest (2.74) at −1.10 eV. Within 1.5 eV of the Fermi level it is lowest (0.41) at +0.65 eV."]}, "run_times": {"this_property": ["Our DFT code, r²SCAN single point with density of states (16 atoms, 245 k-points, 1,690-point k-mesh for the density of states, spin-polarised): 77 s on 16 vCPUs (Intel Xeon)."]}}